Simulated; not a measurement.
{"formula": "CuMnIO6", "space_group": "P4_2nm", "property": "refractive index and optical absorption", "method": {"name": "r²SCAN by independent particles, moved to HSE06's gap, without excitons, local fields, phonons or spin–orbit coupling", "program": "dft", "known_error": "We have no test on magnets, and in our tests on 54 other crystals with direct gaps over 1.2 eV, it missed the refractive index measured below the gap by 3% on average."}, "notes": ["HSE06 can hold up moments and open a false gap in a compound that is really a metal, as many with one d electron or a mixed valence are.", "The onsets share the error of HSE06's gap. In our tests on 44 magnetic insulators of 3d metals, HSE06 missed the measured gap, mostly an edge of absorption, by 0.7 eV on average, and was usually too wide.", "Coordinates of k are in the reciprocal axes of the conventional cell.", "The remaining notes are on the crystal's structure and ground state.", "r²SCAN can choose the wrong magnetic order, or give one to a crystal that really has none."], "caution": "Some of these results are doubtful; see the notes after them.", "structure": {"cell": {"a": 4.663, "c": 8.899}, "sites": [["Cu", "2a", 0, 0, 0], ["Mn", "2a", 0, 0, 0.3308], ["I", "2a", 0, 0, 0.6669], ["O", "4c", 0.185, 0.185, 0.5004], ["O", "4c", 0.1925, 0.1925, 0.8256], ["O", "4c", 0.2058, 0.2058, 0.1693]], "relaxed_in": "r²SCAN", "starting_structure": "a calculated one from the Alexandria database"}, "values": {"refractive_index_at_long_wavelengths": 3.08, "electronic_permittivity": 9.46, "refractive_index_at_589_nm": 3.98, "refractive_index_at_589_nm_by_polarisation": {"across c": 4.27, "along c": 3.86}, "birefringence_at_long_wavelengths": 0.333, "birefringence_at_589_nm": 0.409, "abbe_number": null, "onset_of_direct_absorption_at_1_per_μm_eV": 2.0, "onset_above_band_gap_eV": 0.26, "onset_of_direct_absorption_at_10_per_μm_eV": 2.01, "direct_absorption_at_589_nm_per_μm": 46, "efficiency_of_an_ideal_solar_cell_0.5_μm_thick_by_direct_absorption_percent": 19.2}, "ground_state": {"method": "r²SCAN", "program": "dft", "energy_above_hull_meV_per_atom": 95, "magnetic_order": "antiferromagnetic"}, "notes_on_the_results": {"notes": ["Every transition is moved up by 1.68 eV, which makes the least direct gap 2.00 eV, as in HSE06. The band gap in HSE06 is 1.74 eV, and without phonons nothing is absorbed between the two.", "The transition across r²SCAN's least direct gap, at a point near k = (0.12, 0.12, 0.5), is weak: its Kane energy 2|p|²/m is 0.04 eV, as a mean over polarisations (0.06 across c and 0.00 along c). No transition at that point up to 3.0 eV higher has a mean Kane energy of 1 eV. But absorption is strong just above that gap, so the transition across the least direct gap doesn't describe the edge.", "The polarisations' onsets lie close together: their spread, from where one reaches 1 per μm to where all do, is 0.04 eV.", "Up to 9 eV, the mean ε₂, smoothed by 0.1 eV, has 5 peaks, of which the lowest in energy and the most prominent are 22 at 2.7 eV, 5.3 at 3.3 eV, 4.2 at 7.3 eV and 3.8 at 8.6 eV.", "Light of 589 nm lies above the direct gap, so the index there is the real part of a complex one, which we haven't tested and which can change fast with the wavelength. The mean index rises by 0.1506 from 656 to 486 nm, for an Abbe number of 19.4, which doesn't count, since the crystal absorbs at or near those wavelengths.", "Sunlight (AM1.5G) offers 21.3 mA/cm² above the band gap of 1.74 eV, of which a film 500 nm thick on a mirror, with no reflection at its front, absorbs 14.5 by direct transitions. With only the radiative loss of a perfect absorber with that gap, a film's efficiency would be 19.2%. That is as uncertain as the absorption near the edge.", "The shift exceeds the gap that it corrects, so the strength of the absorption near the edge is uncertain. Where that absorption is strong, the index is uncertain too, even at long wavelengths. In a magnet one shift for all transitions is crude, and those within an ion's own shell, which colour many such crystals, are missing. If p, d or f levels of I form a band edge, spin–orbit coupling mixes them, which can brighten a weak or forbidden transition, though not one that parity forbids.", "The remaining notes are on the crystal's structure and ground state.", "Without a U, the gap in r²SCAN of a compound with moments on an open d shell can be several times too narrow."]}, "run_times": {"this_property": ["HSE06 single point with band energies (18 atoms, 75 k-points, bands at 8 k-points, spin-polarised): 2.1 min on 16 vCPUs (Intel Xeon).", "r²SCAN single point with independent-particle optics (18 atoms, 192 k-points, 48-point k-mesh for the optics, 144 bands, k·p interpolation between the k-points, spin-polarised): 94 s on 16 vCPUs (Intel Xeon).", "r²SCAN single point with independent-particle optics (18 atoms, 192 k-points, 1 k-point for the optics, 31 empty bands, spin-polarised): 80 s on 16 vCPUs (Intel Xeon).", "Together these used 80 vCPU-minutes."]}}